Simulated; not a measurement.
{"material": "A free film of α-PbO₂-type (Pbcn) TiO2 with (001) faces, 2 layers of cations thick, at its crystal's own lattice, bare", "series": ["A free film of α-PbO₂-type (Pbcn) TiO2 with (001) faces, at its crystal's own lattice, bare. What changes is the thickness.", "A free film of a compound in the phase α-PbO₂-type (Pbcn) with (001) faces, 2 layers of cations thick, at its crystal's own lattice, bare. What changes is the compound."], "method": "Plane-wave PAW DFT in VASP 6.6.1, with static nuclei and a 600 eV cutoff, on a neutral periodic film of Ti4O8 with 14 Å of vacuum and a dipole correction. It was cut from the crystal's r²SCAN+rVV10 structure (indexed on a cell of 4.535, 5.497 and 4.885 Å at 90.0°, 90.0° and 90.0°), with a face of 4.535 × 5.497 Å at 90.0°. Energies are on a 2×2 k-mesh that is shifted off Γ. Levels are on a 4×2 one with Γ, which can miss a band's edge, and so are HSE06's energies, as differences from r²SCAN+rVV10's. One-shot HSE06 is HSE06's energy and levels on r²SCAN+rVV10's orbitals, without self-consistency. There is no vibrational energy, substrate or electrode. The learned potential PET-MAD, with an electrostatic term of ours, relaxed 173 arrangements of a face on 1 cut between the layers of cations, with the inside held, and then 16 whole films. It also relaxed 12 starts made from the forms that like films take at another thickness or strain, in a smaller cell or in a like compound. This film comes from such a start. With steps from PET-MAD, r²SCAN+rVV10 relaxed 4 structures, and this is the lowest. The others ended +0.55, +0.55 and +0.56 eV from it. One that only DFT keeps may have little or no barrier against leaving its phase. No larger cell was searched, and no other phase unless this film or a like one fell into it. Every atom was free, with no symmetry. The other functionals' values are single points on that structure and on its crystal's. By our own marks, a film keeps its phase if at most a twentieth of its middle layers' bonds break, as few are new, and as vectors they lie within 0.35 Å of the crystal's on average. A bond that moves by over 1.2 Å counts as broken.", "known_errors": ["r²SCAN+rVV10's bare surface energies, as means over Wulff shapes, against 17 measured on oxides, nearly all by calorimetry on powders: 28% off on average (our mark is 25%), and 7 are too large in size; the changes between them are 79% off (mark 50%), and 37 of 49 go the right way. This missed our marks. The measurements disagree too: monoclinic ZrO2 has 3.45 J/m² by its heat of solution (Radha et al., 2009), and 1.93 by that of adsorbing water (Drazin and Castro, 2015).", "r²SCAN+rVV10's shifts of the outer atoms, against 18 from diffraction on TiO2, Al2O3, MgO and ZnO: 64% off on average (our mark is 40%), and 12 are too large in size; 16 of 18 have the right sign. This missed our marks.", "The crystals' ionisation energies in HSE06, one-shot or self-consistent, against 9 from photoemission on oxides and GaN: 7% off on average (our mark is 10%), and 3 are too large in size; the changes between them are 71% off (mark 50%), and 24 of 27 go the right way. This missed our marks.", "A search with twice the effort, from another seed, found a lower form, by over 0.02 J/m², in 0 of 40 bare films that keep their phase. The largest gain was 0.00 J/m², or 0% of their mean surface energy.", "The records give the forms so found, but a film with no such start may have missed as much.", "In PBEsol, Quantum ESPRESSO's energies for each area differ from VASP's by 1.1% on average, in 82 of our bare films.", "On average over the 83 of our bare TiO2 films that had both, one-shot HSE06 differs from self-consistent HSE06 by 1.2% in the energy for each area, -0.04 eV (-0.4%) in the ionisation energy and +0.40 eV (+10.1%) in the gap.", "All these functionals put the anatase, brookite and α-PbO₂-type crystals under rutile, but calorimetry has the first two 27 and 7 meV per cation over it (Ranade et al., 2002), so comparisons of TiO2's phases are biased against rutile."], "doubts": ["Some of these results are doubtful; see the notes after them."], "thickness_at_the_crystal's_density_nm": 0.49, "r²SCAN+rVV10_phase": "Of the 12 bonds that its middle has as cut, it has broken 4, and it has made 4 new. As vectors they lie 1.22 Å from the crystal's. The coordination there is 4.4. So it has left its phase, as it was cut.", "energies": {"about": "The film's energy over that of its crystal, for the area of its two faces, so it's their mean.", "excess_energy_J_per_m2": {"r²SCAN+rVV10": 1.168, "r²SCAN": 0.951, "PBEsol": 0.813, "LDA": 1.054, "one-shot HSE06": 0.78, "HSE06": 0.788, "spread_as_percent_of_the_main_value": 33}, "the_compound's_usual_phase": "rutile (P4₂/mnm)", "the_film's_energy_over_that_phase's_crystal_meV_per_cation": {"r²SCAN+rVV10": 881.9, "r²SCAN": 720.6, "PBEsol": 609.4, "LDA": 791.4, "one-shot HSE06": 597.8, "HSE06": 606.3}, "its_own_crystal's_part_of_that_meV_per_cation": {"r²SCAN+rVV10": -26.6, "r²SCAN": -19.5, "PBEsol": -23.0, "LDA": -28.2, "one-shot HSE06": -8.7, "HSE06": -6.7}}, "r²SCAN+rVV10_stress": {"about": "The film's stress beyond its crystal's, as the mean of its two faces. It's positive where a face would shrink, and x is along the cell's first axis.", "excess_stress_N_per_m": {"xx": 0.49, "yy": -3.66, "xy": 0.0}}, "levels_eV": {"the_top's_vacuum_over_the_bottom's": {"r²SCAN+rVV10": 0.0, "r²SCAN": 0.0, "PBEsol": 0.0, "LDA": 0.0, "HSE06": 0.0}, "about_the_edges": "Against the vacuum beside each face. The film's own edges are its last filled and first empty levels, wherever in the film they lie.", "the_film's_own_edges": {"r²SCAN+rVV10": {"top": {"ionisation_energy": 8.98, "electron_affinity": 5.25}, "bottom": {"ionisation_energy": 8.98, "electron_affinity": 5.26}, "gap": 3.73}, "one-shot HSE06": {"top": {"ionisation_energy": 9.67, "electron_affinity": 4.4}, "bottom": {"ionisation_energy": 9.68, "electron_affinity": 4.4}, "gap": 5.28}, "HSE06": {"top": {"ionisation_energy": 9.77, "electron_affinity": 4.83}, "bottom": {"ionisation_energy": 9.77, "electron_affinity": 4.83}, "gap": 4.94}}}, "r²SCAN+rVV10_structure": {"about": "Coordinations are Hoppe's effective ones, with their weighted bond lengths. An anion's charge is Bader's, with its hydrogens'. A face's anions are those down to 1.2 Å under its outer layer of cations.", "space_group_within_0.05_A": "P2_1/c", "its_cut_leaves_two_like_faces": true, "the_crystal": {"coordination": 5.6, "bond_A": 1.941, "bader_charge_e": 2.35, "anions": ["8 O on 3 cations at 1.97 Å, -1.18 e"]}, "layers_of_cations_from_the_top": {"coordination": [4.4, 4.4], "bond_A": [1.863, 1.863], "bader_charge_e": [2.25, 2.25]}, "spacings_between_them_A": [2.04], "their_changes_from_the_crystal's_percent": [-16.5], "each_face's_anions_and_any_foreign_ones_inside": {"top": ["2 O on 2 cations at 1.80 Å, -1.03 e", "2 O on 3 cations at 1.99 Å, -1.22 e"], "bottom": ["2 O on 2 cations at 1.80 Å, -1.03 e", "2 O on 3 cations at 1.99 Å, -1.22 e"]}, "cell_A": [[4.535, 0.0, 0.0], [0.0, 5.497, 0.0], [0.0, 0.0, 18.2]], "fractional_positions": {"O": "0.2734 0.4018 0.6154; 0.2249 0.9018 0.6154; 0.7285 0.1245 0.5245; 0.7698 0.6245 0.5245; 0.2698 0.8755 0.4755; 0.2285 0.3755 0.4755; 0.7733 0.0983 0.3846; 0.7251 0.5983 0.3846", "Ti": "0.1583 0.6465 0.5561; 0.3400 0.1465 0.5561; 0.8400 0.3536 0.4440; 0.6583 0.8536 0.4439"}}, "notes_on_the_results": {"doubts": ["This film has left the phase that it was cut from, so its values are those of the lowest form that was found, and its energy for each area isn't that phase's surface energy. "]}, "run_times": ["a crystal's r²SCAN+rVV10 relaxation in VASP, with steps from PET-MAD, 2 runs (12 to 24 atoms): 394 to 976 s each on 16 vCPUs (AMD EPYC, Intel Xeon).", "a search of the faces with the learned potential PET-MAD, 2 runs (12 atoms): 92 to 101 s each on 16 vCPUs (AMD EPYC, Intel Xeon).", "a film's r²SCAN+rVV10 relaxation in VASP, with steps from PET-MAD, 4 runs (12 atoms): 214 to 505 s each on 8 vCPUs (AMD EPYC).", "relaxations with the learned potential PET-MAD (12 atoms): 37 s on 8 vCPUs (AMD EPYC).", "a film's single points in VASP, in r²SCAN+rVV10, r²SCAN, PBEsol and the LDA, with Bader's charges by critic2 (12 atoms): 238 s on 8 vCPUs (AMD EPYC).", "a film's one-shot HSE06 single point in VASP, after one in r²SCAN+rVV10 (12 atoms): 107 s on 16 vCPUs (Intel Xeon).", "a film's HSE06 single point in VASP, after one in r²SCAN+rVV10 (12 atoms): 659 s on 16 vCPUs (AMD EPYC).", "a crystal's single points in VASP, in r²SCAN+rVV10, r²SCAN, PBEsol and the LDA, with Bader's charges by critic2, 2 runs (6 to 12 atoms): 170 to 211 s each on 8 vCPUs (AMD EPYC).", "a crystal's one-shot HSE06 single point in VASP, after one in r²SCAN+rVV10, 2 runs (6 to 12 atoms): 256 to 351 s each on 8 vCPUs (AMD EPYC).", "a crystal's HSE06 single point in VASP, after one in r²SCAN+rVV10, 3 runs (6 to 12 atoms): 2,179 to 2,977 s each on 32 vCPUs (AMD EPYC, Intel Xeon).", "a crystal's single points in VASP, in r²SCAN+rVV10, r²SCAN, PBEsol and the LDA, with Bader's charges by critic2 (12 atoms): 270 s on 16 vCPUs (AMD EPYC).", "a crystal's one-shot HSE06 single point in VASP, after one in r²SCAN+rVV10 (12 atoms): 201 s on 16 vCPUs (Intel Xeon).", "a crystal's r²SCAN+rVV10 relaxation in VASP, with steps from PET-MAD, 2 runs (6 atoms): 218 to 370 s each on 8 vCPUs (AMD EPYC, Intel Xeon)."]}